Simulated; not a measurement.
{"formula": "CoNi3Si2", "space_group": "Ibam", "property": "relaxed structure and formation energy", "method": {"name": "r²SCAN", "program": "dft", "known_error": "On alloys and other crystals with few anions or none in our tests, it missed measured formation enthalpies by 0.05 eV per atom and volumes by 1.5% on average. Its competing phases and elements may have used any of our builds. Put on one zero, their energies agreed within 0.13 meV per atom in nine of ten, but about one magnetic run in fifty ended in another state."}, "notes": ["A learned potential took the relaxation's first steps, and DFT finished it. No distortion of lower symmetry was looked for, except any that an order of spins or orbitals brings, so the crystal may be unstable against one.", "The hull is built from a list of measured and predicted phases of these elements, in the same method. Most of those were relaxed by a learned potential and then loosely by DFT, which in a few left the potential's cell as it was.", "In our tests the cohesive energies of 22 transition metals missed by 0.4 eV per atom on average, and a compound carries its elements' errors in proportion.", "The states at the Fermi level are averaged over about 0.1 eV.", "A label such as Ni1 counts that element's sites, in the structure's order.", "The formation energy is relative to ferromagnetic fcc Co (lower in r²SCAN than its usual form), ferromagnetic fcc Ni and diamond Si.", "Our list of phases has no other structure of this formula, so none was compared.", "r²SCAN puts the magnetic metals Cr, Fe and Co too low in energy beside many of their compounds, so one that has been made can seem unstable, most of all where that element is among its competing phases. In our tests, the formation energies of CoSb, Co₂P, Zr₂Co, HfCo₂, FeGe, FeSi and Cr₃Si lay about 0.1 to 0.2 eV per atom above measured ones, but those of Pt's alloys with Cr or Fe (CrPt₃, FePt, FePt₃ and Fe₃Pt) lay about as far below."], "structure": {"cell": {"a": 4.819, "b": 11.595, "c": 4.828}, "sites": [["Co", "4a", 0, 0, 0.25], ["Ni", "4b", 0.5, 0, 0.25], ["Ni", "8j", 0.2376, 0.3196, 0], ["Si", "8j", 0.2387, 0.1279, 0]], "relaxed_in": "r²SCAN", "before_relaxation": {"source": "a calculated one from the Alexandria database", "space_group": "Ibam", "cell": {"a": 4.856, "b": 11.775, "c": 4.855}, "sites": [["Co", "4a", 0, 0, 0.25], ["Ni", "4b", 0.5, 0, 0.25], ["Ni", "8j", 0.2354, 0.319, 0], ["Si", "8j", 0.238, 0.1281, 0]]}}, "values": {"formation_energy_eV_per_atom": -0.371, "energy_above_hull_meV_per_atom": 105, "cohesive_energy_eV_per_atom": 5.04, "band_gap_eV": 0.0, "states_at_fermi_level_per_eV_per_atom": 0.49, "unenhanced_sommerfeld_coefficient_mJ_per_K2_per_mol_of_atoms": 1.15, "density_g_per_cm3": 7.17, "volume_Å3_per_atom": 11.24, "magnetic_order": "none", "dimensions_of_bonding": 3, "is_polar": false, "nearest_neighbours_Å": {"Ni–Si": 2.22, "Co–Si": 2.23}, "neighbours": {"Co": "4 Si at 2.23 Å, 6 Ni (2 at 2.41 and 4 at 2.73 Å) and 2 Co at 2.41 Å [cuboctahedron]", "Ni1": "4 Si at 2.29 Å, 2 Co at 2.41 Å and 6 Ni (2 at 2.41 and 4 at 2.67 Å) [cuboctahedron]", "Ni2": "5 Si (1 at 2.22, 1 at 2.48 and 3 at 2.49 Å), 2 Ni at 2.67 Å and 2 Co at 2.73 Å", "Si": "7 Ni at 2.22 to 2.49 Å and 2 Co at 2.23 Å"}, "shortest_distances_of_other_pairs_Å": {"Si–Si": 3.33}, "lowest_mixture_of_other_formulas": [{"formula": "Ni2Si", "space_group": "Pnma", "share_of_atoms": 0.75, "formation_energy_eV_per_atom": -0.529, "structure_is_from": "the Materials Project"}, {"formula": "Co3Si", "space_group": "Fm-3m", "share_of_atoms": 0.167, "formation_energy_eV_per_atom": -0.24, "structure_is_by_analogy": true}, {"formula": "CoSi", "space_group": "P2_13", "share_of_atoms": 0.083, "formation_energy_eV_per_atom": -0.479, "structure_is_from": "the Materials Project"}], "energy_above_that_mixture_meV_per_atom": 105}, "notes_on_the_results": {"notes": ["No lower state came from starting with parallel or opposed spins."]}, "run_times": {"relaxation_and_ground_state": ["The learned potential PET-OMat, first guess at the structure, which DFT may not use (12 atoms): 12 s on 4 vCPUs (AMD EPYC).", "r²SCAN single point, 9 runs (12 atoms): from 14 s (320 k-points, light settings) to 54 s (320 k-points, spin-polarised, light settings) on 4 vCPUs (Intel Xeon), summing to 4.8 min.", "r²SCAN single point, 4 runs (24 atoms, spin-polarised, light settings): from 17 s (160 k-points) to 67 s (256 k-points) on 16 vCPUs, summing to 2.6 min.", "r²SCAN relaxation (12 atoms, 288 k-points, 5 steps): 7 s on 16 vCPUs (AMD EPYC).", "r²SCAN single point with band energies (12 atoms, 320 k-points, bands at 258 k-points): 14 s on 16 vCPUs (Intel Xeon).", "Together these used 67 vCPU-minutes."]}}